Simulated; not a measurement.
{"property": "binding energies and charge levels of a defect pair", "host": "α-quartz SiO₂", "formula": "SiO2", "space_group": "P3_221", "defect": "C on a site of O next to Zr on a site of Si", "symbol": "C_O–Zr_Si", "method": "The defects' values and the gaps are calculated by DFT, and not measured. The main ones are the hybrid HSE06's, with PBE0's and r²SCAN's beside them where those were obtained. The program is the DFT code, a plane-wave PAW code, at 420 eV, with one mean-value k-point in each supercell. In every functional the cell is held at r²SCAN's lattice, and the host's sites and the distances between them are r²SCAN's. At each charge r²SCAN relaxed many starts in the small cell (sites, bonds made or broken, spins and random moves), and the best of those in the main cell. HSE06 then relaxed the best few at the charges that might be stable, with further starts where a carrier might settle on one atom. PBE0, whose gap is wider, relaxed HSE06's lowest states again. Charged cells have Kumagai and Oba's correction (Phys. Rev. B 89, 195205), by our own code, with the static permittivity. Band edges are the perfect crystal's in the same functional, a hybrid's from a coarse mesh plus r²SCAN's change to a fine one, and they aren't shifted to the measured gap. As a check of the size, r²SCAN's lowest structures were relaxed again in the large cell. There is no spin–orbit coupling, dispersion term or vibrational energy. Each run's spin is collinear and fixed. Open shells with no net spin were tried only on dangling bonds in a covalent crystal, or where some moments had turned over by themselves. Holes on separate anions were mostly tried only with parallel spins, so their net spin is undecided.", "known_error": "Against 60 measured levels of pairs, most of them in Si and none a deep one in an oxide, this method's HSE06 missed by 0.09 eV on average and by at most 0.42, so close levels or spins may be in the wrong order, and 14 of the 60 came out metastable or at or beyond a band's edge. Against 18 measured binding energies HSE06 missed by 0.21 eV on average and by at most 0.74, nearly always binding too strongly. Other functionals' values weren't checked against measurements. Levels in wide-gap oxides and nitrides are probably less sure, since they move with the share of exact exchange. The large cell moved about 95% of r²SCAN's levels and bindings by 0.09 eV or less, though it tends to move a layered host's further. Searching 61 defects again, with three times the random moves, found a lower state in HSE06 for 5 of them, by 0.2 to 0.5 eV, and at 7 of 183 stable charges.", "definitions": "The two parts are nearest neighbours of their kinds of site, except where an atom has left its site and joins them, and an interstitial lies beside its partner or on an atom beside it. A binding energy is the separate parts' energy less the pair's, so it's positive where they attract. At a fixed charge the parts share it in the cheapest way that their counted states allow, which may leave a hole (h⁺) or an electron (e⁻) to the crystal. At a given Fermi level each has its own stable charge, and electrons come and go at that level. A neutral defect is the lowest of its neutral state and its charged ones with their carriers given to the crystal, at the band's edge or self-trapped. Each charge has the lowest sites, shape and spin that were found for it, so a level may join states on unlike sites. Levels are thermodynamic. Stable charges, structures and unlabelled values are HSE06's. A level at or just beyond an edge is of a localised state, and may lie inside the real gap, above all where HSE06's is too narrow. Another functional's values are for the same charges, from its own valence band, and may lie outside its own gap. They're left out where no such state was obtained in it, or its lowest isn't counted. A state isn't counted if a carrier has over 30% of its weight spread on the far half of the atoms, so shallow, hydrogen-like levels are missing, and such a donor or acceptor shows as charged across the gap. Nor is one in which the host breaks down at an extreme charge, by joining its anions with more holes than the parts bring or by further atoms leaving their sites, though most that have a milder charge's shape do count, as do most pairs with v_O at +2. Such states weren't searched in full. A state's energy is its cell's less the perfect cell's, with its electrons exchanged at the valence band's top and no reservoir for its atoms. Its nearest atoms are in Å from its middle. An atom's moment is the spin in its share of the cell, which can be a neighbour's dangling bond's. A small v is a vacancy.", "notes_with_values_in_HSE06_unless_they_name_another_method": ["Some of these results are doubtful; see the notes after them."], "band_gap_eV": {"HSE06": 7.78, "PBE0": 8.55, "r2SCAN": 6.6}, "binding_energies": {"at_fixed_charge": [{"reaction": "C_O(+2) + Zr_Si(0) + 2 h⁺ → C_O–Zr_Si(+4)", "doubt": "Undecided, since in HSE06 it would move by -1.8 eV with the rearranged states that aren't counted.", "binding_eV": {"HSE06": 2.63}}, {"reaction": "C_O(+2) + Zr_Si(0) + h⁺ → C_O–Zr_Si(+3)", "doubt": "Undecided, since in HSE06 it would move by -0.4 eV with the rearranged states that aren't counted.", "binding_eV": {"HSE06": 2.3}}, {"reaction": "C_O(+2) + Zr_Si(0) → C_O–Zr_Si(+2)", "binding_eV": {"HSE06": 1.2, "PBE0": 1.2, "r2SCAN": 1.26, "r2SCAN_in_the_large_cell": 1.43}}, {"reaction": "C_O(+1) + Zr_Si(0) → C_O–Zr_Si(+1)", "binding_eV": {"HSE06": 1.01, "PBE0": 1.01, "r2SCAN": 1.06, "r2SCAN_in_the_large_cell": 1.18}}, {"reaction": "C_O(0) + Zr_Si(0) → C_O–Zr_Si(0)", "binding_eV": {"HSE06": -0.53, "PBE0": -0.53, "r2SCAN": -0.52, "r2SCAN_in_the_large_cell": -0.52}}, {"reaction": "C_O(-1) + Zr_Si(0) → C_O–Zr_Si(-1)", "binding_eV": {"HSE06": 0.52, "PBE0": 0.52, "r2SCAN": 0.49, "r2SCAN_in_the_large_cell": 0.55}}, {"reaction": "C_O(-2) + Zr_Si(0) → C_O–Zr_Si(-2)", "binding_eV": {"HSE06": 1.25, "PBE0": 1.26, "r2SCAN": 1.25, "r2SCAN_in_the_large_cell": 1.32}}], "by_fermi_level_in_HSE06": [{"fermi_level": "the valence band's top", "reaction": "C_O(+2) + Zr_Si(0) → C_O–Zr_Si(+4) + 2 e⁻", "doubt": "Undecided, since in HSE06 it would move by -1.8 eV with the rearranged states that aren't counted.", "binding_eV": {"HSE06": 2.63}}, {"fermi_level": "mid-gap", "reaction": "C_O(0) + Zr_Si(0) → C_O–Zr_Si(0)", "binding_eV": {"HSE06": -0.53}}, {"fermi_level": "the conduction band's bottom", "reaction": "C_O(-2) + Zr_Si(-1) → C_O–Zr_Si(-2) + e⁻", "binding_eV": {"HSE06": 0.97}}], "between_neutral_defects_in_HSE06": {"binding_eV": {"HSE06": -0.53}, "with_their_carriers_in_the_crystal": []}}, "stable_charges_in_HSE06": [4, 3, 2, 1, 0, -1, -2], "charge_transition_levels": [{"transition": "(+4/+3)", "above_valence_band_eV": {"HSE06": 0.33, "PBE0": 0.72, "r2SCAN": -0.56, "r2SCAN_in_the_large_cell": -0.55}, "below_conduction_band_in_HSE06_eV": 7.45}, {"transition": "(+3/+2)", "above_valence_band_eV": {"HSE06": 1.1, "PBE0": 1.49, "r2SCAN": 0.25, "r2SCAN_in_the_large_cell": 0.24}, "below_conduction_band_in_HSE06_eV": 6.68}, {"transition": "(+2/+1)", "above_valence_band_eV": {"HSE06": 2.42, "PBE0": 2.82, "r2SCAN": 1.53, "r2SCAN_in_the_large_cell": 1.58}, "below_conduction_band_in_HSE06_eV": 5.36}, {"transition": "(+1/0)", "above_valence_band_eV": {"HSE06": 3.23, "PBE0": 3.62, "r2SCAN": 2.24, "r2SCAN_in_the_large_cell": 2.36}, "below_conduction_band_in_HSE06_eV": 4.56}, {"transition": "(0/-1)", "above_valence_band_eV": {"HSE06": 4.06, "PBE0": 4.45, "r2SCAN": 3.22, "r2SCAN_in_the_large_cell": 3.18}, "below_conduction_band_in_HSE06_eV": 3.72}, {"transition": "(-1/-2)", "above_valence_band_eV": {"HSE06": 4.94, "PBE0": 5.34, "r2SCAN": 4.13, "r2SCAN_in_the_large_cell": 4.07}, "below_conduction_band_in_HSE06_eV": 2.84}], "parts_alone": {"C_O": {"stable_charges_in_HSE06": [2, 0, -1, -2], "charge_transition_levels": [{"transition": "(+2/0)", "above_valence_band_eV": {"HSE06": 1.96, "PBE0": 2.35, "r2SCAN": 0.99, "r2SCAN_in_the_large_cell": 1.0}, "below_conduction_band_in_HSE06_eV": 5.82}, {"transition": "(0/-1)", "above_valence_band_eV": {"HSE06": 5.11, "PBE0": 5.51, "r2SCAN": 4.23, "r2SCAN_in_the_large_cell": 4.25}, "below_conduction_band_in_HSE06_eV": 2.68}, {"transition": "(-1/-2)", "above_valence_band_eV": {"HSE06": 5.67, "PBE0": 6.07, "r2SCAN": 4.89, "r2SCAN_in_the_large_cell": 4.83}, "below_conduction_band_in_HSE06_eV": 2.11}], "levels_of_metastable_charges_between": [{"transition": "(+2/+1)", "above_valence_band_eV": {"HSE06": 2.23, "PBE0": 2.62, "r2SCAN": 1.33, "r2SCAN_in_the_large_cell": 1.32}, "below_conduction_band_in_HSE06_eV": 5.55}, {"transition": "(+1/0)", "above_valence_band_eV": {"HSE06": 1.69, "PBE0": 2.08, "r2SCAN": 0.66, "r2SCAN_in_the_large_cell": 0.67}, "below_conduction_band_in_HSE06_eV": 6.1}]}, "Zr_Si": {"stable_charges_in_HSE06": [0, -1], "charge_transition_levels": [{"transition": "(0/-1)", "above_valence_band_eV": {"HSE06": 7.5, "PBE0": 7.9, "r2SCAN": 6.55, "r2SCAN_in_the_large_cell": 6.57}, "below_conduction_band_in_HSE06_eV": 0.28}]}}, "states": [{"method": "HSE06", "charge": 4, "stable_for_fermi_levels_eV": [0.0, 0.33], "net_spin_μB": 0, "structure": "One C lies 0.94 Å from a 4-fold site of Si, with 2 O at 1.25 to 1.29 Å and 1 Si at 2.14 Å. One Zr lies between the sites, with 6 O at 1.85 to 2.83 Å. A 2-fold site of O is empty, 1.47 Å from the C and 1.87 Å from the Zr. Those two atoms are 2.78 Å apart.", "energy_eV": {"HSE06": -3234.734}, "of_which_Kumagai_Oba_correction_eV": 6.106, "nearest_atoms": ["C 1.33 -0.13 0.09", "Zr -1.29 0.76 -0.06", "O 1.95 -0.23 1.18", "O 1.47 0.91 -0.66", "Si 0.25 -1.63 -1.00", "O -0.40 1.74 1.23", "O -1.08 -0.81 -1.65", "O -3.24 1.46 -0.47", "O -0.31 -2.73 -0.05", "O -1.29 2.19 -1.71", "O -2.84 -0.13 1.26"]}, {"method": "HSE06", "charge": 3, "stable_for_fermi_levels_eV": [0.33, 1.1], "net_spin_μB": 1, "structure": "One C lies 0.98 Å from a 4-fold site of Si, with 2 O at 1.30 to 1.39 Å, 1 Si at 1.99 Å and 1 Zr at 2.41 Å. One Zr lies between the sites, with 6 O at 1.85 to 2.43 Å and 1 C at 2.41 Å. A 2-fold site of O is empty, 1.23 Å from the C and 1.79 Å from the Zr. Those two atoms are 2.41 Å apart. Its largest moments, in μB, are 0.43 on C, 0.22 on Zr and 0.17 on O.", "energy_eV": {"HSE06": -3234.405}, "of_which_Kumagai_Oba_correction_eV": 3.57, "nearest_atoms": ["C 1.10 -0.26 0.08", "Zr -1.02 0.89 -0.08", "O 1.72 -0.28 1.23", "O 1.19 0.93 -0.64", "Si 0.22 -1.66 -1.01", "O -0.42 1.89 1.35", "O -1.12 -0.85 -1.67", "O -1.26 2.29 -1.76", "O -3.14 1.39 -0.49", "O -0.34 -2.85 -0.15", "O -2.74 -0.15 1.30"], "next_state_found": {"method": "HSE06", "higher_by_eV": {"HSE06": 0.39}, "net_spin_μB": 1, "structure": "One C lies 0.94 Å from a 2-fold site of O, with 1 O at 1.19 Å, 1 Si at 2.03 Å and 1 Zr at 2.41 Å. One Zr lies between the sites, with 5 O at 1.86 to 2.49 Å and 1 C at 2.41 Å. A 4-fold site of Si is empty, 1.44 Å from the C and 1.80 Å from the Zr. Those two atoms are 2.41 Å apart. Its largest moments, in μB, are 0.54 on C and 0.19 on O."}}, {"method": "HSE06", "charge": 2, "stable_for_fermi_levels_eV": [1.1, 2.42], "net_spin_μB": 0, "structure": "One C lies 0.82 Å from a 2-fold site of O, with 1 O at 1.26 Å, 1 Si at 1.92 Å and 1 Zr at 2.24 Å. One Zr lies between the sites, with 5 O at 1.87 to 2.60 Å and 1 C at 2.24 Å. A 4-fold site of Si is empty, 1.39 Å from the C and 1.70 Å from the Zr. Those two atoms are 2.24 Å apart.", "energy_eV": {"HSE06": -3233.302}, "of_which_Kumagai_Oba_correction_eV": 1.671, "nearest_atoms": ["C 0.26 -1.06 0.18", "Zr -0.83 0.78 -0.51", "O 1.03 -0.91 1.16", "O 0.94 1.09 -1.20", "O -0.59 1.66 1.12", "Si -0.19 -2.26 -1.25", "O -1.38 -1.30 -1.98"], "next_state_found": {"method": "HSE06", "higher_by_eV": {"HSE06": 0.14}, "net_spin_μB": 0, "structure": "One C lies 0.96 Å from a 2-fold site of O, with 1 O at 1.26 Å, 1 Si at 1.91 Å and 1 Zr at 2.25 Å. One Zr lies between the sites, with 5 O at 1.91 to 2.39 Å and 1 C at 2.25 Å. A 4-fold site of Si is empty, 1.35 Å from the C and 1.82 Å from the Zr. Those two atoms are 2.25 Å apart."}}, {"method": "HSE06", "charge": 1, "stable_for_fermi_levels_eV": [2.42, 3.23], "net_spin_μB": 1, "structure": "One C lies 0.78 Å from a 2-fold site of O, with 1 O at 1.35 Å, 1 Si at 1.82 Å and 1 Zr at 2.14 Å. One Zr lies between the sites, with 5 O at 1.89 to 2.59 Å and 1 C at 2.14 Å. A 4-fold site of Si is empty, 1.52 Å from the C and 1.57 Å from the Zr. Those two atoms are 2.14 Å apart. Its largest moments, in μB, are 0.62 on C and 0.13 on O.", "energy_eV": {"HSE06": -3230.88}, "of_which_Kumagai_Oba_correction_eV": 0.479, "nearest_atoms": ["C 0.16 -1.10 0.16", "Zr -0.72 0.73 -0.50", "O 1.12 -0.86 1.08", "O 1.02 1.18 -1.22", "Si -0.23 -2.20 -1.23", "O -0.57 1.69 1.13", "O -1.40 -1.24 -2.03"], "next_state_found": {"method": "HSE06", "higher_by_eV": {"HSE06": 0.17}, "net_spin_μB": 1, "structure": "One C lies between the sites, with 1 O at 1.47 Å, 1 Si at 1.88 Å and 1 Zr at 2.15 Å. One Zr lies between the sites, with 5 O at 1.87 to 2.61 Å and 1 C at 2.15 Å. A 2-fold site of O is empty, 1.02 Å from the C and 2.76 Å from the Zr. A 4-fold site of Si is empty, 1.19 Å from the C and 1.18 Å from the Zr. The two empty sites are 1.62 Å apart. Those two atoms are 2.15 Å apart. Its largest moments, in μB, are 0.79 on C."}}, {"method": "HSE06", "charge": 0, "stable_for_fermi_levels_eV": [3.23, 4.06], "net_spin_μB": 2, "structure": "One Zr lies 0.52 Å from a 4-fold site of Si, with 3 O at 1.92 to 1.93 Å and 1 C at 2.13 Å. One C lies on a 2-fold site of O, with 1 Si at 1.80 Å and 1 Zr at 2.13 Å. Those two atoms are 2.13 Å apart. Its largest moments, in μB, are 1.65 on C.", "energy_eV": {"HSE06": -3227.654}, "of_which_Kumagai_Oba_correction_eV": 0, "nearest_atoms": ["Zr -0.67 0.37 -0.75", "C 0.67 -0.37 0.75", "Si 1.27 -1.93 1.39", "O -1.62 1.70 0.25", "O -1.66 -1.20 -1.27", "O 0.67 0.89 -2.05"], "next_state_found": {"method": "HSE06", "higher_by_eV": {"HSE06": 1.04}, "net_spin_μB": 0, "structure": "One C lies 0.77 Å from a 2-fold site of O, with 1 O at 1.43 Å, 1 Si at 1.76 Å and 1 Zr at 2.03 Å. One Zr lies between the sites, with 6 O at 1.94 to 2.79 Å and 1 C at 2.03 Å. A 4-fold site of Si is empty, 1.61 Å from the C and 1.48 Å from the Zr. Those two atoms are 2.03 Å apart."}}, {"method": "HSE06", "charge": -1, "stable_for_fermi_levels_eV": [4.06, 4.94], "net_spin_μB": 1, "structure": "One Si lies between the sites, with 3 O at 1.60 to 1.63 Å and 1 C at 1.86 Å. One O lies between the sites, with 1 Si at 1.59 Å and 1 Zr at 2.12 Å. One O lies between the sites, with 1 Si at 1.62 Å and 1 Zr at 2.03 Å. One C lies 0.43 Å from a 2-fold site of O, with 3 Si at 1.83 to 1.86 Å. One Zr lies 0.42 Å from a 4-fold site of Si, with 5 O at 1.95 to 2.12 Å. A 4-fold site of Si is empty, 1.32 Å from the Si, 2.40 Å from the O and 4.60 Å from the O. A 2-fold site of O is empty, 2.94 Å from the Si, 1.10 Å from the O and 3.28 Å from the O. A 2-fold site of O is empty, 5.10 Å from the Si, 1.66 Å from the O and 1.02 Å from the O. Its largest moments, in μB, are 0.81 on C.", "energy_eV": {"HSE06": -3223.595}, "of_which_Kumagai_Oba_correction_eV": 0.245, "nearest_atoms": ["Si -0.97 -1.42 -2.08", "O -0.15 0.56 0.87", "O 1.53 2.11 1.79", "C -1.30 -2.76 -3.34", "Zr 1.46 0.11 2.17", "Si 0.29 2.08 0.76", "O -1.35 -1.97 -0.62", "O 0.56 -0.93 -2.05", "O -1.91 -0.15 -2.47", "Si -0.83 -4.47 -2.92", "Si -2.35 -2.37 -4.79", "O 1.77 -1.43 1.02", "O 0.53 -0.59 3.75", "O 3.28 0.17 3.05"], "next_state_found": {"method": "HSE06", "higher_by_eV": {"HSE06": 0.98}, "net_spin_μB": 1, "structure": "One Zr lies on a 4-fold site of Si, with 3 O at 1.96 to 1.98 Å and 1 C at 2.03 Å. One C lies 0.41 Å from a 2-fold site of O, with 1 Si at 1.75 Å and 1 Zr at 2.03 Å. Those two atoms are 2.03 Å apart. Its largest moments, in μB, are 0.78 on C."}}, {"method": "HSE06", "charge": -2, "stable_for_fermi_levels_eV": [4.94, 7.78], "net_spin_μB": 0, "structure": "One Si lies between the sites, with 3 O at 1.63 to 1.65 Å and 1 C at 1.77 Å. One O lies between the sites, with 1 Si at 1.59 Å and 1 Zr at 2.11 Å. One O lies between the sites, with 1 Si at 1.62 Å and 1 Zr at 2.04 Å. One C lies 0.45 Å from a 2-fold site of O, with 3 Si at 1.75 to 1.77 Å. One Zr lies 0.42 Å from a 4-fold site of Si, with 5 O at 1.95 to 2.11 Å. A 4-fold site of Si is empty, 1.40 Å from the Si, 2.45 Å from the O and 4.61 Å from the O. A 2-fold site of O is empty, 3.01 Å from the Si, 1.13 Å from the O and 3.30 Å from the O. A 2-fold site of O is empty, 5.17 Å from the Si, 1.63 Å from the O and 1.04 Å from the O.", "energy_eV": {"HSE06": -3218.656}, "of_which_Kumagai_Oba_correction_eV": 1.055, "nearest_atoms": ["Si -0.98 -1.48 -2.13", "O -0.16 0.58 0.92", "O 1.55 2.12 1.79", "C -1.32 -2.75 -3.32", "Zr 1.47 0.12 2.18", "Si 0.30 2.10 0.77", "O -1.27 -1.91 -0.59", "O 0.55 -0.90 -2.04", "O -1.90 -0.15 -2.47", "Si -0.86 -4.40 -2.95", "Si -2.31 -2.39 -4.73", "O 1.76 -1.43 1.04", "O 0.54 -0.58 3.76", "O 3.29 0.19 3.05"]}], "search": {"charges_tried": [-4, -3, -2, -1, 0, 1, 2, 3, 4, 5, 6], "r2SCAN_relaxations_in_the_small_cell": 569, "r2SCAN_relaxations_in_the_main_cell": 61, "HSE06_relaxations": 31}, "host_crystal": {"lattice": "relaxed in r²SCAN", "primitive_cell_Å": ["4.9208 0.0000 0.0000", "-2.4604 4.2615 0.0000", "0.0000 0.0000 5.4165"], "atoms_Å": ["Si 2.3079 0.0000 3.6110", "Si -1.1539 1.9987 1.8055", "Si 1.3064 2.2628 0.0000", "O -1.0889 3.1153 2.9720", "O 0.3069 1.7608 1.1665", "O 0.7820 3.6469 4.7775", "O 3.2424 0.6146 2.4444", "O 1.3715 1.1462 4.2499", "O 2.7673 2.5007 0.6389"], "static_permittivity_in_r2SCAN_xx_yy_zz": [4.4, 4.4, 4.6], "supercells": {"small": {"atoms": 72, "nearest_image_Å": 10.1}, "main": {"atoms": 144, "nearest_image_Å": 13, "matrix": [[-2, 1, 0], [-2, -3, 0], [2, 1, 2]], "k_point": [0.23, -0.23, -0.25]}, "large": {"atoms": 288, "nearest_image_Å": 16.9}}}, "notes_on_the_results": {"notes_with_values_in_HSE06_unless_they_name_another_method": ["C_O–Zr_Si(+4) has rearranged so that the C lies 0.94 Å from a site of Si, so its binding and levels aren't those of a plain pair on nearest sites.", "C_O–Zr_Si(+4) moves, in r²SCAN, by -0.25 eV in the large cell, so its energy isn't converged with the size.", "C_O–Zr_Si(+4) has a charge correction of 6.1 eV, so its energy is less sure.", "C_O–Zr_Si(+4) fits a point charge poorly, so its correction may be off by 0.3 eV, by a rough estimate.", "C_O–Zr_Si(+3) has rearranged so that the C lies 0.98 Å from a site of Si, so its binding and levels aren't those of a plain pair on nearest sites.", "C_O–Zr_Si(+3) moves, in r²SCAN, by -0.24 eV in the large cell, so its energy isn't converged with the size.", "C_O–Zr_Si(+3) has a charge correction of 3.6 eV, so its energy is less sure.", "C_O–Zr_Si(+3) fits a point charge poorly, so its correction may be off by 0.2 eV, by a rough estimate.", "C_O–Zr_Si(+2) moves, in r²SCAN, by -0.25 eV in the large cell, so its energy isn't converged with the size.", "C_O–Zr_Si(-1) has rearranged so that its parts' sites are far apart, against 1.61 Å for the nearest such sites, so its binding and levels aren't those of a plain pair on nearest sites. One on neighbouring sites was 0.98 eV higher.", "C_O–Zr_Si(-2) has rearranged so that its parts' sites are far apart, against 1.61 Å for the nearest such sites, so its binding and levels aren't those of a plain pair on nearest sites.", "C_O–Zr_Si(+1) has a state in which atoms of the host have joined or left their sites, which isn't counted, whether the host or a guest holds the further holes. It would lie under the less positive charges for a Fermi level below 3.34 eV. The state that is given lies 0.11 eV above it.", "C_O–Zr_Si(+4) has a state in which atoms of the host have joined or left their sites, which isn't counted, whether the host or a guest holds the further holes. It would lie under the less positive charges for a Fermi level below 0.99 eV. The state that is given lies 0.66 eV above it.", "The search of C_O–Zr_Si(+4) was cut short, or few of its relaxations ended as this defect, so a lower state may be missing.", "C_O(+3) has a state in which atoms of the host have joined or left their sites, which isn't counted, whether the host or a guest holds the further holes. It would lie under the less positive charges for a Fermi level below 0.35 eV.", "C_O(+4) has a state in which atoms of the host have joined or left their sites, which isn't counted, whether the host or a guest holds the further holes. It would lie under the less positive charges for a Fermi level below 1.23 eV.", "Zr_Si(-2) has a state in which atoms of the host have left their sites to take the further electrons, which isn't counted. It would lie under the more positive charges for a Fermi level above 7.19 eV."]}, "run_times": ["search of many r²SCAN relaxations, four at a time, in the small cell, 14 runs (72 atoms): 228 to 1,385 s each on 16 vCPUs (AMD EPYC, Intel Xeon).", "r²SCAN relaxation, in the main cell, 62 runs: 29 to 253 s each on 8 vCPUs (AMD EPYC, Intel Xeon).", "HSE06 band edges, in the primitive cell (9 atoms): 14 s on 32 vCPUs (AMD EPYC).", "r²SCAN band edges, in the primitive cell, 2 runs (9 atoms): 5 to 16 s each on 32 vCPUs (AMD EPYC).", "HSE06 relaxation, in the main cell, 32 runs: 5 to 20 s each on one H100.", "r²SCAN relaxation, in the large cell: 27 s on 32 vCPUs (AMD EPYC).", "r²SCAN relaxation, in the large cell, 7 runs: 6 to 10 s each on one H100.", "PBE0 relaxation, in the main cell, 8 runs: 5 to 7 s each on one H100.", "PBE0 band edges, in the primitive cell (9 atoms): 12 s on 32 vCPUs (AMD EPYC)."]}